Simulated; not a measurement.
{"formula": "Cs2NiPuO6", "space_group": "C2/m", "property": "effective masses", "method": {"name": "r²SCAN+U without spin–orbit coupling or phonons, as the bare bands' conductivity masses, averaged over each edge's carriers at 300 K", "program": "The DFT code and BoltzTraP2 26.3.1"}, "notes": ["A carrier's mass is the harmonic mean over directions.", "The distance to the next band is the least at one k-point, among the states within 0.1 eV of the edge.", "A density-of-states mass is that of one band with both spins which would hold as many carriers.", "The moments are held in their order, which a real crystal may have lost at 300 K. Another order, even of nearly the same energy, can halve or double a heavy mass.", "Values are capped at 50 mₑ. A heavier mass is only rough, and the interpolation's noise can make it far too light.", "These masses can depend strongly on the U, and with the same U two codes differed by a quarter in one of our tests. Real carriers in such a crystal may hop as small polarons, which are left out.", "In reality an actinide's 5f bands are much changed by spin–orbit coupling and by correlation, which are left out, so the figures for any edge that is made of them are only a rough guide.", "Coordinates of k are in the reciprocal axes of the conventional cell.", "The remaining notes are on the crystal's structure and ground state.", "A partly filled 5f shell has several states in r²SCAN, and a calculation can end in one that is up to 0.1 eV per atom above the lowest, with another gap and another ranking of the magnetic orders. An order of the 5f electrons can distort a crystal far more here than it really does: in our tests it strained a cubic one by 3.5%.", "r²SCAN puts the filled 5f levels of plutonium too high and the empty ones too low, so the real gap may be much wider than r²SCAN's, as it was by 1.5 to 2 eV in our tests of three dioxides.", "With spin–orbit coupling a gap in r²SCAN+U is usually too narrow, so it needn't be nearer the real one than the gap without.", "r²SCAN+U can choose the wrong magnetic order, or give one to a crystal that really has none."], "caution": "Some of these results are doubtful; see the notes after them.", "structure": {"cell": {"a": 15.449, "b": 6.474, "c": 10.63, "beta": 133.3}, "sites": [["Cs", "4i", 0.3325, 0, 0.4245], ["Cs", "4i", 0.3338, 0, 0.9274], ["Ni", "2a", 0, 0, 0], ["Ni", "2c", 0, 0, 0.5], ["Pu", "4i", 0.0122, 0, 0.7616], ["O", "4i", 0.1236, 0, 0.5026], ["O", "4i", 0.1465, 0, 0.0112], ["O", "8j", 0.0565, 0.1975, 0.1763], ["O", "8j", 0.0739, 0.2024, 0.6986]], "relaxed_in": "r²SCAN+U (U = 2.4 eV on Ni)", "starting_structure": "a calculated one from the Alexandria database"}, "values": {"electron_mass_mₑ": 16, "electron_masses_by_direction_mₑ": {"at 13° from c": 6.8, "at 13° from the normal to the bc plane": 36, "along b": "over 50"}, "electron_density_of_states_mass_mₑ": 7.2, "effective_density_of_conduction_states_at_300_K_per_cm3": 4.9e+20, "conduction_bottom_at": "zone-boundary point k = (0, 0, 0.5)", "distance_to_the_next_conduction_band_of_its_spin_eV": 0.12, "distance_to_the_conduction_bottom_of_the_other_spin_eV": 1.02, "hole_mass_mₑ": 11, "hole_masses_by_direction_mₑ": {"along b": 4.9, "at 3° from the normal to the ab plane": 18, "at 3° from a": "over 50"}, "hole_density_of_states_mass_mₑ": 6.0, "effective_density_of_valence_states_at_300_K_per_cm3": 3.7e+20, "valence_top_at": "zone-boundary point k = (1, 0, 0)", "distance_to_the_next_valence_band_of_its_spin_eV": 0.1, "distance_to_the_valence_top_of_the_other_spin_eV": 0.1}, "ground_state": {"method": "r²SCAN+U", "program": "dft", "energy_above_hull_meV_per_atom": 134, "magnetic_order": "ferromagnetic", "kind_of_order_is_decided_in_this_method": false}, "notes_on_the_results": {"notes": ["Electrons, whose edge lies at the zone-boundary point k = (0, 0, 0.5): 6.76 mₑ at 13° from c, 35.6 at 13° from the normal to the bc plane and 87 along b, with a harmonic mean of 16.0. Their density-of-states mass, that of one band with both spins which would hold as many carriers as all their valleys do, is 7.21 mₑ. At the edge's own wavevector, the next band of its spin lies 0.25 eV higher. Among the states within 0.1 eV of the edge, that vertical distance falls to about 0.12 eV. The other spin's edge lies about 1.02 eV higher.", "The valence band comes within 0.02 eV of its top at the zone-boundary point k = (0, 0, 0.5) too.", "Holes, whose edge lies at the zone-boundary point k = (1, 0, 0): 4.87 mₑ along b, 18.0 at 3° from the normal to the ab plane and 97 at 3° from a, with a harmonic mean of 11.1. Their band comes within 0.02 eV of that edge at the zone-boundary point k = (0, 0, 0.5), where the gap counts as direct. Their density-of-states mass, that of one band with both spins which would hold as many carriers as all their valleys do, is 5.99 mₑ. At the edge's own wavevector, the next band of its spin lies 0.22 eV lower. Among the states within 0.1 eV of the edge, that vertical distance falls to about 0.10 eV. The other spin's edge lies about 0.10 eV lower.", "The gap of these bands, 0.79 eV, is well under HSE06's, 2.01, so their edges may be other states than the real ones, or have other shapes.", "The remaining notes are on the crystal's structure and ground state.", "The crystal's relaxation began in space group P-3m1 with 10 atoms in the primitive cell, and didn't keep that symmetry.", "The ground state's moments on plutonium are the spins alone, without the orbital moments that spin–orbit coupling brings. The real moments on plutonium, and their order, may be quite different, or they may vanish.", "The magnetic order is undecided, since an order that lay near or below parallel spins in rougher runs has no final run on this structure."], "on_the_method": {"known_error": "We have no test on magnets or on bands as narrow as its electrons' and holes', whose masses depend strongly on the functional and the U, and whose real carriers often hop as small polarons."}}, "run_times": {"this_property": ["r²SCAN+U single point with band energies, 4 runs (20 atoms, 96 k-points, spin-polarised): from 54 s (bands at 50 k-points) to 8.9 min (bands at 320 k-points) on 16 vCPUs, summing to 20 min.", "BoltzTraP2, band interpolation and Boltzmann transport (20 atoms, 9 bands, 271 irreducible k-points): 7 s on 4 vCPUs (AMD EPYC).", "Together these used 5.3 vCPU-hours."]}}